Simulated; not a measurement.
{"formula": "UTi3S8", "space_group": "C2/m", "property": "electric field gradients and quadrupole couplings", "method": {"name": "r²SCAN+rVV10", "program": "dft", "known_error": "In our tests on 74 crystals, none a known magnet or with a U, 83 quadrupole couplings lay typically 10% from the measured ones, but small ones can be far off, and in four salts with nearly degenerate d orbitals Fe's Mössbauer splittings were mostly 1.6 to 3 times too large."}, "notes": ["The gradients are for atoms at rest. Vzz is the tensor's principal value of largest size. A coupling is the size of eQVzz/h, for the isotope's tabulated quadrupole moment Q (Stone, IAEA, INDC(NDS)-0833, 2021). A site's number counts its element's sites in the structure's order.", "Spin–orbit coupling is left out, which can move the gradients at and beside U. In our tests it moved some heavy elements' by next to nothing, and Bi's in Bi₂Se₃ by over half.", "The gradients are those of the magnetic state, whose order, uneven filling of the orbitals or slight distortion can give a site a gradient or an asymmetry that the structure's symmetry forbids. Where it makes a site's atoms differ, the largest is given. An NQR line leaves out the hyperfine field of that order, which would split it.", "The remaining notes are on the crystal's structure and ground state.", "A partly filled 5f shell has several states in r²SCAN, and a calculation can end in one that is up to 0.1 eV per atom above the lowest, with another gap and another ranking of the magnetic orders.", "The ground state's moments on uranium are the spins alone, without the orbital moments that spin–orbit coupling brings. The real moments on uranium, and their order, may be quite different, or they may vanish.", "r²SCAN puts the filled 5f levels of uranium too high and the empty ones too low, which can close a gap, and then makes its magnetic order unreliable.", "r²SCAN+rVV10 can give a metal moments that are too large, or that the real one lacks, and can choose the wrong order."], "caution": "Some of these results are doubtful; see the notes after them.", "structure": {"cell": {"a": 12.334, "b": 7.173, "c": 7.179, "beta": 125.2}, "sites": [["U", "2a", 0, 0, 0], ["Ti", "2b", 0, 0.5, 0], ["Ti", "4e", 0.25, 0.25, 0], ["S", "4i", 0.2582, 0, 0.2393], ["S", "4i", 0.2555, 0, 0.768], ["S", "8j", 0.0078, 0.2678, 0.761]], "relaxed_in": "r²SCAN+rVV10", "starting_structure": "a calculated one from the Alexandria database"}, "values": {"sites": {"U": {"Vzz_1e21_V_per_m2": null}, "Ti1": {"Vzz_1e21_V_per_m2": 1.3, "asymmetry": 0.5, "Vzz_axis": "towards a neighbouring S", "isotope": "49Ti", "quadrupole_coupling_size_MHz": 7.74, "highest_NQR_line_MHz": 1.61}, "Ti2": {"Vzz_1e21_V_per_m2": 2.38, "asymmetry": 0.46, "Vzz_axis": "towards a neighbouring S", "isotope": "49Ti", "quadrupole_coupling_size_MHz": 14.2, "highest_NQR_line_MHz": 2.98}, "S1": {"Vzz_1e21_V_per_m2": 2.02, "asymmetry": 0.98, "isotope": "33S", "quadrupole_coupling_size_MHz": 3.39, "highest_NQR_line_MHz": 1.95}, "S2": {"Vzz_1e21_V_per_m2": -1.65, "asymmetry": 0.07, "isotope": "33S", "quadrupole_coupling_size_MHz": 2.77, "highest_NQR_line_MHz": 1.39}, "S3": {"Vzz_1e21_V_per_m2": -2.03, "asymmetry": 0.94, "isotope": "33S", "quadrupole_coupling_size_MHz": 3.41, "highest_NQR_line_MHz": 1.94}}}, "ground_state": {"method": "r²SCAN+rVV10", "program": "dft", "energy_above_hull_meV_per_atom": 73, "magnetic_order": "ferromagnetic", "kind_of_order_is_decided_in_this_method": false}, "notes_on_the_results": {"notes": ["In 10²¹ V/m², Vzz comes out as +15.8 (asymmetry 0.07) at U. That isn't given as a value, since the f shell may be partly filled, and this calculation can't be relied on for which of its orbitals are filled.", "At S1, S2 and S3, a coarser mesh of k-points may change the gradient by up to a quarter, or by 0.04 × 10²¹ V/m² where it is small.", "Where the asymmetry is near 1, Vzz's sign and axis say little.", "The remaining notes are on the crystal's structure and ground state.", "The crystal's structure is within 0.1 Å of space group R-3m.", "The magnetic order is undecided, since the lowest states are too close to rank with confidence.", "Spin–orbit coupling takes the ground state's density of states at the Fermi level from 0.39 to 0.54 per eV per atom. So large a change may come from a sharp peak, and is then unreliable."]}, "run_times": {"this_property": ["r²SCAN+rVV10 single point with electric field gradients, 2 runs (12 atoms, spin-polarised): 79 s (7×7×7 k-mesh) and 2.0 min (9×9×9 k-mesh) on 16 vCPUs (Intel Xeon)."]}}